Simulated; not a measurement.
{"material": "amorphous SiO₂/largely crystalline HfO₂ with an oxide layer of Te", "family": "dipole layers between amorphous silica and largely crystalline hafnia", "design": {"dopant": "Te", "codopant": null, "share": 50}, "added_cations_1e14_per_cm2": {"Te": 7.26}, "method": "Learned potentials made this structure. NEP89 quenched the two films, and PET-MAD relaxed them, and then, with every mass set to 25 u, melted the middle of the stack at 5000 K, held it at 3200 K for 4.5 ps, cooled it to 1400 K in 9 ps and then to 100 K, and relaxed it. r²SCAN at 500 eV (PAW, Γ point, dipole correction) then relaxed it for up to 12 steps, towards 0.12 eV/Å. Atoms tagged 0 stayed where the potentials put them, and those tagged 2 moved as one body. The undoped stacks' and crystalline oxides' values were calculated beforehand in the DFT code, with the same PAW files. A threshold shift is the vacuum step of a blank, which is the same stack with a layer of HfO₂, less this stack's.", "check_against_measurements": "This method missed its check: for six elements, differences between mean shifts were 0.32 V off, where 0.25 was allowed and predicting no change gives 0.44. That supports a large change's direction, and not its size. The other quantities are unchecked. No measured shift was compared for Te.", "limits": "There is no silicon channel, gate metal or fixed charge, and the layer was put at the interface by hand. The potentials have no explicit long-range electrostatics. PET-MAD's energies favour large dipoles more than r²SCAN's do, so it probably exaggerates differences between layers. The slab's free faces can set its gap. The melt's height is fixed by an assumed volume for each oxide, which the added thickness mostly repeats.", "note": "This is one small glass. Its step scatters from glass to glass by 0.6 to 1.2 V, depending on the layer, so only the mean of many is a prediction. A state's shares are as the DFT code divides it among the atoms, and another division would give other shares.", "zero_of_the_shifts": "The blank only adds HfO₂ to HfO₂, which should shift nothing, yet its vacuum step lies 0.26 ± 0.05 V from that of the stack with no layer, for an unknown cause. So the zero of these shifts is unsure by about that much, and those from the blank were mostly more negative than the measured ones.", "threshold_shift_of_all_cells_V": {"mean": -0.907, "standard_error": 0.072, "cells": 128, "mean_from_the_stack_with_no_layer": -0.642}, "r2SCAN": {"vacuum_step_hafnia_less_silica_eV": -0.281, "slab_gap_eV": 2.322, "highest_filled_state_shares": {"O": 0.73, "Si": 0.0, "Hf": 0.06, "Te": 0.21}, "lowest_empty_state_shares": {"O": 0.46, "Si": 0.01, "Hf": 0.02, "Te": 0.51}, "threshold_shift_V": -1.101, "largest_force_left_eV_per_angstrom": 0.52, "dopants": {"Te": {"effective_coordination_number": 3.38, "oxygen_bond_angstrom": 1.929, "share_of_its_oxygens_on_Si": 0.16, "share_of_its_oxygens_on_Hf": 0.64}}, "Si_O_Si_bridges": 45, "oxygens_on_one_Si": 6, "O_O_bonds": 0}, "structure_from_the_learned_potentials": {"cell_angstrom": [10.5, 10.5, 30.0], "elements": "O O O O O O O O Si O Si O O O Si O Si O O Si O Si O O Si Si Si O O O Si O O O Si O Si O O O Si O O O O O O O O Si Si Si Si O Si O O O O Si O O Si O Si O Si O O O Si Si Hf O O Hf Hf O O O O Hf O O O O O Hf O Hf O O O O Hf O O Hf O Hf O Hf O O O O O O Hf O O O O Hf Hf Hf O Hf O O Hf O O O Hf O Hf O O O Hf Hf O O Hf O Hf O O O Hf O Hf O Te O O O O O Te Te Te O O O O O Te O O Te O O Te O Te O", "tags": "001010101101101100101000000111100101010101101000101000101111001110101011212122221212212111121121211212122211222212112122112122122122112111121211111111111111111111111111", "positions_angstrom": [[5.346, 7.885, 5.471], [6.791, 5.822, 5.872], [9.599, 10.238, 12.596], [0.037, 2.566, 6.687], [5.983, 5.031, 12.261], [3.437, 4.273, 8.106], [8.615, 5.136, 12.116], [1.665, 0.792, 5.719], [3.766, 8.808, 11.409], [6.395, 0.685, 10.287], [1.586, 2.216, 6.481], [7.241, 4.901, 9.889], [0.499, 9.22, 10.672], [2.336, 8.826, 7.217], [7.305, 10.218, 9.324], [1.658, 3.385, 9.837], [7.77, 0.373, 6.32], [4.191, 5.452, 5.847], [7.329, 2.867, 11.556], [1.474, 7.513, 7.694], [4.977, 1.738, 12.194], [8.383, 5.905, 6.141], [7.542, 0.557, 7.915], [5.347, 9.317, 7.667], [9.937, 8.491, 5.931], [5.214, 8.133, 8.782], [2.143, 9.734, 5.856], [0.419, 3.908, 12.002], [1.519, 0.393, 17.68], [4.257, 8.076, 10.051], [9.986, 10.417, 11.023], [5.153, 6.782, 7.867], [8.458, 3.424, 8.006], [3.474, 10.362, 11.066], [2.932, 2.97, 8.921], [9.061, 0.783, 17.167], [5.375, 6.476, 6.27], [4.225, 7.64, 20.908], [8.534, 5.994, 7.766], [2.43, 7.98, 11.777], [9.028, 3.075, 6.508], [7.155, 0.592, 12.851], [9.842, 4.894, 9.801], [8.937, 9.77, 6.021], [0.27, 6.614, 11.538], [9.098, 7.178, 5.394], [3.725, 9.862, 5.415], [1.899, 6.135, 6.914], [8.746, 10.195, 10.05], [8.52, 4.809, 8.877], [5.573, 5.218, 13.82], [2.922, 4.879, 6.675], [5.168, 9.394, 6.039], [10.449, 7.977, 7.386], [8.539, 0.341, 13.652], [0.84, 8.941, 5.152], [6.696, 8.68, 9.428], [0.06, 1.433, 10.834], [6.885, 5.964, 19.29], [1.063, 2.668, 11.155], [6.382, 10.398, 5.606], [2.355, 1.893, 7.867], [1.158, 7.754, 10.782], [4.003, 2.233, 9.866], [6.501, 1.492, 11.678], [8.192, 1.866, 5.812], [3.692, 1.454, 11.259], [2.261, 3.598, 5.883], [1.595, 7.273, 9.298], [8.988, 4.465, 5.657], [10.066, 5.164, 11.382], [7.265, 4.484, 11.458], [3.974, 2.459, 24.423], [1.82, 0.667, 20.874], [2.685, 4.212, 24.793], [7.274, 10.24, 16.879], [1.309, 4.211, 23.323], [0.187, 9.462, 23.026], [7.966, 5.954, 22.832], [7.961, 9.456, 22.832], [6.887, 7.813, 21.028], [3.971, 9.459, 24.424], [4.454, 5.931, 19.142], [5.44, 5.96, 23.025], [5.125, 7.709, 24.844], [6.876, 4.146, 21.112], [2.713, 9.46, 22.84], [0.339, 4.299, 19.589], [6.4, 6.424, 14.468], [0.468, 7.642, 19.229], [9.44, 4.254, 21.079], [7.931, 7.708, 24.784], [4.098, 4.231, 20.88], [7.642, 8.251, 16.977], [1.308, 7.712, 23.325], [9.462, 0.828, 20.934], [2.68, 0.71, 24.794], [2.87, 9.272, 20.692], [4.559, 2.203, 19.595], [3.977, 5.959, 24.421], [9.653, 5.879, 19.105], [6.56, 4.211, 23.318], [5.483, 0.442, 17.66], [10.372, 7.712, 24.848], [5.127, 4.21, 24.845], [2.683, 7.712, 24.796], [4.645, 10.082, 20.183], [1.673, 5.843, 19.198], [9.22, 9.459, 24.416], [2.717, 5.963, 22.839], [0.189, 2.462, 23.027], [5.436, 9.462, 23.028], [1.599, 4.225, 21.226], [9.221, 2.461, 24.416], [8.342, 2.533, 20.764], [0.344, 0.95, 19.241], [5.123, 0.711, 24.847], [2.872, 2.588, 20.742], [7.93, 0.712, 24.781], [10.37, 0.71, 24.845], [5.641, 4.188, 19.482], [2.196, 8.687, 19.01], [7.932, 4.213, 24.794], [1.594, 7.638, 21.206], [6.553, 0.711, 23.315], [7.963, 2.468, 22.832], [8.525, 9.513, 20.717], [0.192, 5.962, 23.032], [10.374, 4.209, 24.847], [6.827, 0.788, 21.186], [1.306, 0.711, 23.323], [9.221, 5.958, 24.418], [0.359, 7.635, 17.16], [5.962, 3.843, 14.64], [6.555, 7.711, 23.315], [7.327, 10.009, 19.063], [2.97, 5.959, 20.708], [9.147, 1.715, 14.284], [8.194, 9.806, 14.84], [2.715, 2.457, 22.841], [8.36, 6.001, 20.716], [5.437, 2.462, 23.027], [7.615, 7.83, 15.119], [9.441, 7.712, 20.838], [0.705, 7.919, 15.376], [9.518, 7.328, 14.739], [3.062, 9.18, 15.075], [0.369, 9.856, 15.318], [10.066, 9.547, 19.285], [7.023, 1.689, 15.929], [5.867, 0.789, 19.481], [4.544, 9.929, 14.289], [5.617, 7.495, 19.485], [9.673, 2.641, 19.095], [5.993, 3.95, 17.469], [0.505, 2.309, 15.995], [4.768, 8.76, 12.716], [2.337, 2.026, 11.93], [5.204, 2.915, 16.141], [7.016, 2.324, 19.193], [3.128, 2.674, 14.415], [1.652, 0.753, 15.874], [5.858, 9.152, 15.391], [3.944, 5.434, 13.823], [8.952, 2.362, 16.092], [3.687, 4.386, 16.381], [2.64, 4.389, 14.803], [1.672, 2.699, 19.187]]}, "structure_after_r2SCAN": {"cell_angstrom": [10.5, 10.5, 30.0], "elements": "O O O O O O O O Si O Si O O O Si O Si O O Si O Si O O Si Si Si O O O Si O O O Si O Si O O O Si O O O O O O O O Si Si Si Si O Si O O O O Si O O Si O Si O Si O O O Si Si Hf O O Hf Hf O O O O Hf O O O O O Hf O Hf O O O O Hf O O Hf O Hf O Hf O O O O O O Hf O O O O Hf Hf Hf O Hf O O Hf O O O Hf O Hf O O O Hf Hf O O Hf O Hf O O O Hf O Hf O Te O O O O O Te Te Te O O O O O Te O O Te O O Te O Te O", "tags": "001010101101101100101000000111100101010101101000101000101111001110101011212122221212212111121121211212122211222212112122112122122122112111121211111111111111111111111111", "positions_angstrom": [[5.346, 7.885, 5.471], [6.791, 5.822, 5.872], [9.644, 10.29, 12.616], [0.037, 2.566, 6.687], [5.985, 4.888, 12.287], [3.437, 4.273, 8.106], [8.614, 5.104, 12.078], [1.665, 0.792, 5.719], [3.768, 8.822, 11.413], [6.368, 0.649, 10.272], [1.586, 2.216, 6.481], [7.239, 4.88, 9.88], [0.468, 9.181, 10.673], [2.336, 8.826, 7.217], [7.312, 10.209, 9.33], [1.663, 3.381, 9.833], [7.77, 0.373, 6.32], [4.191, 5.452, 5.847], [7.374, 2.806, 11.49], [1.474, 7.513, 7.694], [5.001, 1.711, 12.185], [8.383, 5.905, 6.141], [7.542, 0.557, 7.915], [5.347, 9.317, 7.667], [9.937, 8.491, 5.931], [5.214, 8.133, 8.782], [2.143, 9.734, 5.856], [0.402, 3.876, 11.981], [1.822, 0.649, 17.574], [4.242, 8.111, 10.026], [10.0, 10.414, 11.042], [5.153, 6.782, 7.867], [8.458, 3.424, 8.006], [3.442, 10.369, 11.067], [2.932, 2.97, 8.921], [9.217, 0.786, 17.134], [5.375, 6.476, 6.27], [4.798, 7.828, 20.955], [8.534, 5.994, 7.766], [2.437, 7.975, 11.762], [9.028, 3.075, 6.508], [7.19, 0.537, 12.815], [9.852, 4.888, 9.776], [8.937, 9.77, 6.021], [0.287, 6.576, 11.521], [9.098, 7.178, 5.394], [3.725, 9.862, 5.415], [1.899, 6.135, 6.914], [8.744, 10.214, 10.072], [8.52, 4.809, 8.877], [5.755, 5.101, 13.896], [2.922, 4.879, 6.675], [5.168, 9.394, 6.039], [10.449, 7.977, 7.386], [8.552, 0.341, 13.684], [0.84, 8.941, 5.152], [6.714, 8.663, 9.404], [0.117, 1.403, 10.8], [7.507, 6.112, 19.311], [1.085, 2.654, 11.16], [6.382, 10.398, 5.606], [2.355, 1.893, 7.867], [1.162, 7.735, 10.788], [4.002, 2.227, 9.86], [6.52, 1.451, 11.67], [8.192, 1.866, 5.812], [3.704, 1.454, 11.266], [2.261, 3.598, 5.883], [1.594, 7.268, 9.29], [8.988, 4.465, 5.657], [10.07, 5.135, 11.366], [7.267, 4.426, 11.447], [4.636, 2.593, 24.512], [2.407, 0.822, 21.062], [3.347, 4.346, 24.882], [7.572, 10.032, 17.024], [1.971, 4.345, 23.413], [0.848, 9.596, 23.116], [8.628, 6.088, 22.922], [8.623, 9.59, 22.921], [7.416, 7.839, 21.142], [4.633, 9.593, 24.513], [5.068, 6.091, 19.258], [6.102, 6.094, 23.115], [5.787, 7.843, 24.934], [7.479, 4.392, 21.28], [3.374, 9.594, 22.93], [0.954, 4.393, 19.681], [6.853, 6.13, 14.435], [0.999, 7.786, 19.361], [10.07, 4.36, 21.159], [8.592, 7.842, 24.874], [4.754, 4.369, 21.006], [7.892, 8.066, 16.931], [1.97, 7.846, 23.414], [10.124, 0.963, 21.012], [3.342, 0.844, 24.884], [3.445, 9.425, 20.8], [5.073, 2.515, 19.406], [4.638, 6.093, 24.51], [10.266, 5.983, 19.206], [7.222, 4.345, 23.408], [5.728, -0.094, 17.704], [11.033, 7.846, 24.938], [5.789, 4.344, 24.935], [3.344, 7.846, 24.886], [5.047, 10.566, 20.475], [2.279, 5.997, 19.299], [9.881, 9.593, 24.505], [3.378, 6.097, 22.929], [0.851, 2.596, 23.116], [6.097, 9.596, 23.118], [2.25, 4.341, 21.305], [9.883, 2.595, 24.506], [8.911, 2.65, 20.802], [1.007, 1.047, 19.428], [5.784, 0.845, 24.937], [3.57, 2.71, 20.801], [8.591, 0.846, 24.87], [11.031, 0.844, 24.934], [6.285, 4.308, 19.54], [2.662, 8.988, 19.117], [8.594, 4.347, 24.883], [2.189, 7.758, 21.292], [7.214, 0.845, 23.405], [8.625, 2.602, 22.922], [9.068, 9.707, 20.756], [0.854, 6.096, 23.121], [11.036, 4.343, 24.936], [7.583, 0.91, 21.256], [1.968, 0.845, 23.412], [9.883, 6.092, 24.508], [0.738, 7.767, 17.255], [5.967, 3.661, 14.658], [7.217, 7.845, 23.404], [7.903, 9.779, 19.092], [3.596, 6.08, 20.787], [9.036, 1.745, 14.322], [8.221, 9.752, 14.824], [3.376, 2.591, 22.931], [8.945, 6.091, 20.79], [6.099, 2.596, 23.117], [7.852, 7.7, 15.082], [9.983, 7.849, 20.907], [0.979, 8.04, 15.462], [9.824, 7.384, 14.804], [3.21, 9.279, 15.047], [0.509, 9.925, 15.377], [10.626, 9.687, 19.363], [7.066, 1.666, 16.144], [6.315, 0.894, 19.366], [4.808, 9.795, 14.342], [6.245, 7.618, 19.575], [10.352, 2.699, 19.171], [6.312, 4.142, 17.398], [0.514, 2.361, 15.887], [4.812, 8.751, 12.652], [2.365, 2.047, 11.942], [5.371, 2.95, 16.354], [7.754, 2.956, 19.232], [3.048, 2.937, 14.394], [1.749, 0.928, 15.769], [5.948, 8.674, 15.256], [4.195, 5.599, 14.037], [8.963, 2.368, 16.168], [3.831, 4.428, 16.539], [2.808, 4.633, 14.99], [2.33, 2.799, 19.294]]}, "run_times": ["melt and quench of 2 cells with the learned potential PET-MAD, 64 runs (168 atoms): 2,813 to 6,024 s each on 4 vCPUs (AMD EPYC, Intel Xeon).", "r²SCAN relaxation, 128 runs (168 atoms): 122 to 810 s each on 16 vCPUs (AMD EPYC, Intel Xeon).", "HSE06 single point, 4 runs (168 atoms): 427 to 714 s each on 16 vCPUs (AMD EPYC, Intel Xeon)."]}